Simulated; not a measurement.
{"formula": "C2S2Cl4", "space_group": "P2_1/c", "property": "refractive index and optical absorption", "method": {"name": "r²SCAN+rVV10 by independent particles, moved to HSE06's gap, without excitons, local fields, phonons or spin–orbit coupling", "program": "dft", "known_error": "In our tests on three crystals of molecules or rare-gas atoms the refractive index was 6 to 9% too high, partly because their relaxed cells are denser than the measured ones."}, "notes": ["Local fields, which are strong in a molecule or a molecular ion, would lower the index most along its bonds, and can halve the birefringence.", "The onsets rest on HSE06's gap, which is too narrow in such crystals, and leave out excitons, which lower a real edge and so take back much of that error, or reverse it. In our two tests, that gap lay 0.3 and 0.4 eV above the measured edge of absorption.", "Coordinates of k are in the reciprocal axes of the conventional cell.", "The remaining notes are on the crystal's structure and ground state.", "In a crystal of molecules, the gap in r²SCAN+rVV10 was typically 35 to 45% narrower than by G₀W₀ in our tests."], "values": {"refractive_index_at_long_wavelengths": 1.88, "electronic_permittivity": 3.52, "refractive_index_at_589_nm": 1.91, "refractive_index_at_589_nm_by_polarisation": {"at 18° from c": 1.84, "along b": 1.91, "at 27° from a": 1.99}, "birefringence_at_long_wavelengths": 0.136, "birefringence_at_589_nm": 0.145, "abbe_number": 34, "onset_of_direct_absorption_at_1_per_μm_eV": 4.3, "onset_above_band_gap_eV": 0.04, "onset_of_direct_absorption_at_10_per_μm_eV": 4.47, "direct_absorption_at_589_nm_per_μm": 0, "efficiency_of_an_ideal_solar_cell_0.5_μm_thick_by_direct_absorption_percent": 0.0}, "structure": {"cell": {"a": 6.296, "b": 5.929, "c": 9.292, "beta": 98.71}, "sites": [["C", "4e", 0.1713, 0.086, 0.0499], ["S", "4e", 0.0842, 0.5669, 0.3814], ["Cl", "4e", 0.2539, 0.1325, 0.5219], ["Cl", "4e", 0.3851, 0.5501, 0.6664]], "relaxed_in": "r²SCAN+rVV10", "starting_structure": "a calculated one from the Materials Project"}, "ground_state": {"method": "r²SCAN+rVV10", "program": "dft", "energy_above_hull_meV_per_atom": 214, "magnetic_order": "none"}, "notes_on_the_results": {"notes": ["Every transition is moved up by 1.12 eV, which makes the least direct gap 4.26 eV, as in HSE06. That is also its band gap, to within 0.02 eV.", "The transition across r²SCAN+rVV10's least direct gap, at a point near k = (0, 0.41, 0), is weak: its Kane energy 2|p|²/m is 0.03 eV, as a mean over polarisations. That is summed over the 2 transitions within about 0.03 eV of the lowest. The first transition at that point whose mean Kane energy is 1 eV or more lies 2.77 eV higher.", "The polarisations' onsets lie close together: their spread, from where one reaches 1 per μm to where all do, is 0.02 eV.", "Up to 11 eV, the mean ε₂, smoothed by 0.1 eV, has peaks of 0.67 at 4.5 eV, 3.9 at 7.2 eV, 3.5 at 8.9 eV and 6.4 at 10.3 eV."]}, "run_times": {"this_property": ["HSE06 single point with band energies (16 atoms, 18 k-points, bands at 9 k-points): 16 s on 16 vCPUs (Intel Xeon).", "r²SCAN+rVV10 single point with independent-particle optics (16 atoms, 48 k-points, 113 bands, k·p interpolation between the k-points): 78 s on 4 vCPUs (Intel Xeon).", "r²SCAN+rVV10 single point with independent-particle optics (16 atoms, 48 k-points, 1 k-point for the optics, 31 empty bands): 45 s on 4 vCPUs (Intel Xeon).", "Together these used 12 vCPU-minutes."]}}